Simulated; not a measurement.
{"formula": "Hg(NO3)I", "space_group": "Pnma", "property": "Seebeck coefficient against doping and temperature", "of": {"carriers": "holes"}, "method": {"name": "Boltzmann equation at a constant relaxation time, on HSE06's bands with spin–orbit coupling, as our own script fitted them to its levels and r²SCAN's", "program": "The DFT code and BoltzTraP2 26.3.1", "known_error": "In our only tests with gaps over 1 eV in r²SCAN, on three oxides and TiCoSb, whose gaps reach 2.2 eV, it fell short of all 14 measured coefficients, typically by a third."}, "notes": ["BoltzTraP2 interpolated the bands from 143 k-points that symmetry leaves distinct, and misses further points near the edges by about 2 meV.", "Each mass is that of one parabolic band with as many holes and the same conductivity or Seebeck coefficient.", "The values without an axis are for grains of all orientations side by side.", "While one sign of carrier conducts, the coefficient depends on how the relaxation time changes with energy, and not on its length. The second set of values has scattering in proportion to the density of states, which in doped crystals missed measurements by more, nearly always falling short, and sometimes had the wrong sign.", "The highest power factor is sought among the dopings of 10¹⁷ to 10²¹ per cm³ that give the coefficient the carriers' own sign, and leave the Fermi level within 0.5 eV of the gap.", "Doping only moves the Fermi level in the static crystal's bands, which is crude at 10²¹ per cm³. Phonon drag and polarons are left out, and whether the crystal can be so doped or so heated isn't calculated.", "The remaining notes are on the crystal's structure and ground state.", "The gap in r²SCAN+rVV10 is typically 20 to 30% too narrow, by our tests."], "structure": {"cell": {"a": 7.268, "b": 5.248, "c": 12.547}, "sites": [["Hg", "4c", 0.0949, 0.25, 0.2351], ["N", "4c", 0.071, 0.25, 0.845], ["I", "4c", 0.3727, 0.25, 0.0932], ["O", "4c", 0.4376, 0.25, 0.72], ["O", "8d", 0.1354, 0.0423, 0.8765]], "relaxed_in": "r²SCAN+rVV10", "starting_structure": "a calculated one from the Materials Project"}, "values": {"net_doping_per_cm3": [1e+18, 1e+19, 1e+20, 1e+21], "seebeck_coefficient_microvolt_per_K": {"300 K": [701, 503, 306, 120], "600 K": [758, 560, 361, 162], "900 K": [782, 584, 385, 184]}, "seebeck_coefficient_with_scattering_by_density_of_states_microvolt_per_K": {"300 K": [664, 466, 272, 98], "600 K": [736, 537, 339, 145], "900 K": [766, 567, 369, 170]}, "seebeck_coefficient_by_axis_microvolt_per_K": {"a": {"300 K": [688, 491, 297, 135], "600 K": [769, 570, 372, 177], "900 K": [790, 592, 393, 192]}, "b": {"300 K": [729, 531, 332, 132], "600 K": [769, 570, 372, 168], "900 K": [788, 590, 391, 188]}, "c": {"300 K": [678, 480, 281, 84], "600 K": [726, 528, 329, 128], "900 K": [758, 559, 360, 161]}}, "conductivity_over_relaxation_time_1e18_per_ohm_m_s": {"300 K": [0.0097, 0.096, 0.95, 8.7], "600 K": [0.0077, 0.077, 0.77, 7.0], "900 K": [0.0061, 0.061, 0.61, 5.6]}, "conductivity_over_relaxation_time_by_axis_1e18_per_ohm_m_s": {"a": {"300 K": [0.0083, 0.083, 0.8, 6.9], "600 K": [0.0068, 0.067, 0.67, 6.3], "900 K": [0.0056, 0.056, 0.56, 5.2]}, "b": {"300 K": [0.011, 0.11, 1.2, 12], "600 K": [0.011, 0.11, 1.1, 10], "900 K": [0.0088, 0.088, 0.87, 8.1]}, "c": {"300 K": [0.0092, 0.092, 0.9, 6.9], "600 K": [0.0058, 0.058, 0.57, 4.6], "900 K": [0.004, 0.04, 0.4, 3.4]}}, "fermi_level_below_the_valence_band_top_eV": {"300 K": [-0.15, -0.09, -0.03, 0.05], "600 K": [-0.36, -0.24, -0.12, 0.02], "900 K": [-0.58, -0.4, -0.22, -0.02]}, "conductivity_mass_in_electron_masses": {"300 K": [2.9, 2.9, 3.0, 3.2], "600 K": [3.6, 3.6, 3.7, 4.0], "900 K": [4.6, 4.6, 4.6, 5.1]}, "seebeck_mass_in_electron_masses": {"300 K": [5.0, 5.0, 5.0, 4.5], "600 K": [3.9, 3.9, 3.8, 3.4], "900 K": [3.1, 3.1, 3.1, 2.8]}, "highest_power_factor_over_relaxation_time_1e10_W_per_m_K2_s": {"300 K": 14, "600 K": 19, "900 K": 19}, "doping_at_that_power_factor_per_cm3": {"300 K": 5e+20, "600 K": 7e+20, "900 K": 9e+20}, "seebeck_coefficient_at_that_power_factor_microvolt_per_K": {"300 K": 167, "600 K": 189, "900 K": 194}, "gap_of_these_bands_eV": 3.59}, "ground_state": {"method": "r²SCAN+rVV10", "program": "dft", "energy_above_hull_meV_per_atom": 0, "magnetic_order": "none"}, "notes_on_the_results": {"notes": ["The bands are r²SCAN's, corrected by a fit to HSE06's own levels at 59 k-points. Near the edges the fit misses a point that is left out of it by about 26 meV, on average.", "The bands have a gap of 3.59 eV, against a gap of 2.72 eV in r²SCAN with spin–orbit coupling.", "Within 0.3 eV of their top, the valence bands have maxima at a point near k = (0.12, 0, 0.11) (2 valleys), at the zone-boundary point k = (0.5, 0, 0) (one valley, 0.04 eV lower), at the zone-boundary point k = (0, 0.5, 0.5) (one valley, 0.05 eV lower), at the zone-boundary point k = (0, 0.5, 0.5) (one valley, 0.10 eV lower) and further off at other points. Here k is in the reciprocal axes of the conventional cell. Near the valence band's top the fit misses one of HSE06's own levels by 97 meV, so a valley there may be only the fit's, and the holes' masses and coefficients may be well off. Valleys with a barrier of under 15 meV between them count as one."]}, "run_times": {"this_property": ["r²SCAN single point (24 atoms, 24 k-points): 14 s on 4 vCPUs (AMD EPYC).", "r²SCAN single point (24 atoms, 105 k-points): 10 s on 16 vCPUs (AMD EPYC).", "r²SCAN single point with band energies, 2 runs (24 atoms, 24 k-points): 16 s (bands at 35 k-points) and 20 s (bands at 60 k-points) on 16 vCPUs (AMD EPYC).", "r²SCAN+SOC single point with band energies, 7 runs (24 atoms, 24 k-points): from 10 s (bands at 5 k-points) to 2.0 min (bands at 48 k-points) on 16 vCPUs, summing to 6.8 min.", "Gaussian-process model of a hybrid's correction to the bands, 5 runs: 1 to 3 s each on 4 vCPUs (AMD EPYC), summing to 11 s.", "HSE06+SOC single point with band energies, 9 runs (24 atoms, 8 k-points, bands at 6 k-points, light settings): 1.9 to 4.3 min each on 32 vCPUs (Intel Xeon), summing to 23 min.", "BoltzTraP2, band interpolation and Boltzmann transport (24 atoms, 16 bands, 143 irreducible k-points): 6 s on 4 vCPUs (AMD EPYC).", "BoltzTraP2, band interpolation and search for valleys (24 atoms, 16 bands, 143 irreducible k-points): 3 s on 4 vCPUs (AMD EPYC).", "Together these used 15 vCPU-hours."]}}